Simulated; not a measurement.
{"formula": "BaAuPuS3", "space_group": "Cmcm", "property": "refractive index and optical absorption", "method": {"name": "r²SCAN by independent particles, moved to HSE06's gap, without excitons, local fields, phonons or spin–orbit coupling", "program": "dft", "known_error": "We have no test on magnets, and in our tests on 54 other crystals with direct gaps over 1.2 eV, it missed the refractive index measured below the gap by 3% on average."}, "notes": ["Spin–orbit coupling, which is left out, splits a partly filled f shell, and may change the gap and this spectrum markedly.", "The onsets share the error of HSE06's gap. We have no test on such magnets, and in our tests on four magnetic dioxides of actinides HSE06 missed the measured gap by 0.3 eV on average.", "Coordinates of k are in the reciprocal axes of the conventional cell.", "The remaining notes are on the crystal's structure and ground state.", "A partly filled 5f shell has several states in r²SCAN, and a calculation can end in one that is up to 0.1 eV per atom above the lowest, with another gap and another ranking of the magnetic orders.", "r²SCAN puts the filled 5f levels of plutonium too high and the empty ones too low, so the real gap may be much wider than r²SCAN's.", "r²SCAN can choose the wrong magnetic order, or give one to a crystal that really has none."], "caution": "Some of these results are doubtful; see the notes after them.", "structure": {"cell": {"a": 4.158, "b": 13.761, "c": 10.475}, "sites": [["Ba", "4c", 0, 0.2537, 0.25], ["Au", "4c", 0, 0.539, 0.25], ["Pu", "4a", 0, 0, 0], ["S", "4c", 0, 0.9233, 0.25], ["S", "8f", 0, 0.3638, 0.5527]], "relaxed_in": "r²SCAN", "starting_structure": "a calculated one from the Alexandria database"}, "values": {"refractive_index_at_long_wavelengths": 2.52, "electronic_permittivity": 6.34, "refractive_index_at_589_nm": 2.82, "refractive_index_at_589_nm_by_polarisation": {"along a": 2.93, "along b": 2.64, "along c": 2.89}, "birefringence_at_long_wavelengths": 0.133, "birefringence_at_589_nm": 0.29, "abbe_number": null, "onset_of_direct_absorption_at_1_per_μm_eV": 2.17, "onset_above_band_gap_eV": 0.4, "onset_of_direct_absorption_at_10_per_μm_eV": 2.51, "direct_absorption_at_589_nm_per_μm": 0.3, "efficiency_of_an_ideal_solar_cell_0.5_μm_thick_by_direct_absorption_percent": 15.8}, "ground_state": {"method": "r²SCAN", "program": "dft", "energy_above_hull_meV_per_atom": 40, "magnetic_order": "ferromagnetic", "kind_of_order_is_decided_in_this_method": false}, "notes_on_the_results": {"notes": ["Every transition is moved up by 1.32 eV, which makes the least direct gap 1.93 eV, as in HSE06. The band gap in HSE06 is 1.76 eV, and without phonons nothing is absorbed between the two.", "The transition across r²SCAN's least direct gap, at a point near k = (0, 0.56, 0), is forbidden or nearly so: its Kane energy 2|p|²/m is under 0.01 eV. The first transition at that point whose mean Kane energy is 1 eV or more lies 2.16 eV higher.", "The polarisations' onsets lie close together: their spread, from where one reaches 1 per μm to where all do, is 0.05 eV.", "Up to 9 eV, the mean ε₂, smoothed by 0.1 eV, has peaks of 2.2 at 2.5 eV, 1.7 at 3.1 eV, 8.6 at 6.1 eV and 6.3 at 8.6 eV.", "Light of 589 nm lies above the direct gap, so the index there is the real part of a complex one, which we haven't tested and which can change fast with the wavelength. The mean index rises by 0.1004 from 656 to 486 nm, for an Abbe number of 18.2, which doesn't count, since the crystal absorbs at or near those wavelengths.", "The mean indices, the absorption, its onsets and the efficiency are from n and k averaged over the three principal polarisations, whose permittivities are the eigenvalues of the complex tensor. The electronic permittivity is the mean of those eigenvalues in the static limit, and so needn't be the mean index squared. At 589 nm the three polarisations have indices of 2.64, 2.89 and 2.93, and coefficients 4πk/λ of 0.57, 0.23 and 0.09 per μm. Where the polarisations differ much, a real film or powder can be far from their mean, depending on its grains' size and orientation.", "Sunlight (AM1.5G) offers 20.7 mA/cm² above the band gap of 1.76 eV, of which a film 500 nm thick on a mirror, with no reflection at its front, absorbs 11.9 by direct transitions. With only the radiative loss of a perfect absorber with that gap, a film's efficiency would be 15.8%. That is as uncertain as the absorption near the edge.", "The shift exceeds the gap that it corrects, so the strength of the absorption near the edge is uncertain. Where that absorption is strong, the index is uncertain too, even at long wavelengths. A first run for the spectrum, which isn't listed, settled in another electronic state. It was repeated from the ground state's saved density, and its time includes finding that density again. That density is from an SCF without the optical output, with a smearing of 0.05 eV, starting moments of up to 4.77 μB (the ground state's reach 4.77) and the setting mixing: {negative_modes: turned}. The listed iterations are the optical run's alone. In a magnet one shift for all transitions is crude, and those within an ion's own shell, which colour many such crystals, are missing. With Pu, spin–orbit coupling could lower the edge by anything from almost nothing to about 1.2 eV, and no value from this spectrum is corrected for that. If p, d or f levels of Au and Pu form a band edge, spin–orbit coupling mixes them, which can brighten a weak or forbidden transition, though not one that parity forbids. r²SCAN misplaces the f levels of Pu, so the transitions from or to them are unreliable.", "The remaining notes are on the crystal's structure and ground state.", "The ground state's moments on plutonium are the spins alone, without the orbital moments that spin–orbit coupling brings. The real moments on plutonium, and their order, may be quite different, or they may vanish.", "The magnetic order is undecided, since the lowest states are too close to rank with confidence.", "The magnetic order is in doubt, since the runs that ranked the orders may have filled the orbitals differently.", "A run with spin–orbit coupling can settle in several states, so it was started both afresh and from the saved density of a run without the coupling. The start from the density gives the values with the coupling, since it ended 71 meV per Pu atom below the fresh start, which had a gap of 0.44 eV. The run without the coupling on the same k-mesh was started from the saved density too, since a fresh one doesn't reliably find the ground state. These starts can't rule out a still lower state. Each run that read the density was on the DFT code, and its time includes a repeat of the run that saved it."]}, "run_times": {"this_property": ["HSE06 single point with band energies, 2 runs (12 atoms, 24 k-points, bands at 6 k-points, spin-polarised): 3.9 to 5.9 min each on 16 vCPUs (Intel Xeon).", "PBEsol+U single point, 2 runs (12 atoms, 12 k-points, spin-polarised): 21 s to 3.0 min each on 4 vCPUs (Intel Xeon).", "PBEsol+U search for the lowest filling of the orbitals (12 atoms, 12 k-points, spin-polarised, light settings): 10 min on 4 vCPUs (Intel Xeon).", "r²SCAN single point with independent-particle optics, 2 runs (12 atoms, 144 k-points, spin-polarised): 75 s (1 k-point for the optics, 53 empty bands) and 11 min (89 empty bands, k·p interpolation between the k-points) on 16 vCPUs (Intel Xeon).", "Together these used 6.8 vCPU-hours."]}}